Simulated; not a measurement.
{"formula": "K3In3RhO8", "space_group": "R-3m", "property": "refractive index and optical absorption", "method": {"name": "r²SCAN by independent particles, moved to HSE06's gap, without excitons, local fields, phonons or spin–orbit coupling", "program": "dft", "known_error": "We have no test on magnets, and in our tests on 54 other crystals with direct gaps over 1.2 eV, it missed the refractive index measured below the gap by 3% on average."}, "notes": ["Spin–orbit coupling, which is left out, may change the gap and this spectrum.", "The onsets share the error of HSE06's gap. In our one test on a magnet of a 4d or 5d metal HSE06's gap was about 2 eV wider than the measured one, and in 44 magnetic insulators of 3d metals it missed by 0.7 eV on average.", "The remaining notes are on the crystal's structure and ground state.", "r²SCAN can choose the wrong magnetic order, or give one to a crystal that really has none."], "caution": "Some of these results are doubtful; see the notes after them.", "structure": {"cell": {"a": 6.484, "c": 18.445}, "sites": [["K", "9d", 0.5, 0, 0.5], ["In", "9e", 0.5, 0, 0], ["Rh", "3a", 0, 0, 0], ["O", "6c", 0, 0, 0.2726], ["O", "18h", 0.1549, 0.8451, 0.0575]], "relaxed_in": "r²SCAN", "starting_structure": "a calculated one from the Alexandria database"}, "values": {"refractive_index_at_long_wavelengths": 1.98, "electronic_permittivity": 3.94, "refractive_index_at_589_nm": 2.04, "refractive_index_at_589_nm_by_polarisation": {"across c": 2.12, "along c": 1.88}, "birefringence_at_long_wavelengths": 0.197, "birefringence_at_589_nm": 0.231, "abbe_number": null, "onset_of_direct_absorption_at_1_per_μm_eV": 2.03, "onset_above_band_gap_eV": 0.51, "onset_of_direct_absorption_at_10_per_μm_eV": 3.03, "direct_absorption_at_589_nm_per_μm": 2.1, "efficiency_of_an_ideal_solar_cell_0.5_μm_thick_by_direct_absorption_percent": 10.4}, "ground_state": {"method": "r²SCAN", "program": "dft", "energy_above_hull_meV_per_atom": 18, "magnetic_order": "ferromagnetic", "kind_of_order_is_decided_in_this_method": false}, "notes_on_the_results": {"notes": ["Every transition is moved up by 1.34 eV, which makes the least direct gap 1.60 eV, as in HSE06. The band gap in HSE06 is 1.52 eV, and without phonons nothing is absorbed between the two.", "The transition across r²SCAN's least direct gap, at Γ, is forbidden or nearly so: its Kane energy 2|p|²/m is under 0.01 eV. The first transition at that point whose mean Kane energy is 1 eV or more lies 2.14 eV higher.", "Direct absorption that is under 1 per μm, but can still matter in a thick piece, begins at the least direct gap of 1.60 eV.", "Some polarisation reaches 1 per μm at 1.88 eV, and at 2.05 eV all of them do, a spread of 0.17 eV. By axis, it is first reached at 1.88 eV across c and 2.01 eV along c. In between, the strongest absorption falls back to 0.93 per μm, at 1.99 eV.", "Up to 9 eV, the mean ε₂, smoothed by 0.1 eV, has peaks of 0.22 at 2.0 eV, 3.3 at 3.3 eV and 4.9 at 6.0 eV.", "Light of 589 nm lies above the direct gap, so the index there is the real part of a complex one, which we haven't tested and which can change fast with the wavelength. The mean index rises by 0.0754 from 656 to 486 nm, for an Abbe number of 13.7, which doesn't count, since the crystal absorbs at or near those wavelengths.", "The mean indices, the absorption, its onsets and the efficiency are from n and k averaged over the three principal polarisations, whose permittivities are the eigenvalues of the complex tensor. The electronic permittivity is the mean of those eigenvalues in the static limit, and so needn't be the mean index squared. At 589 nm the three polarisations have indices of 1.88, 2.12 and 2.12, and coefficients 4πk/λ of 3.7, 1.3 and 1.3 per μm. Where the polarisations differ much, a real film or powder can be far from their mean, depending on its grains' size and orientation.", "Sunlight (AM1.5G) offers 28.5 mA/cm² above the band gap of 1.52 eV, of which a film 500 nm thick on a mirror, with no reflection at its front, absorbs 9.5 by direct transitions. With only the radiative loss of a perfect absorber with that gap, a film's efficiency would be 10.4%. That is as uncertain as the absorption near the edge.", "The shift exceeds the gap that it corrects, so the strength of the absorption near the edge is uncertain. Where that absorption is strong, the index is uncertain too, even at long wavelengths. A first run for the transitions at the least direct gap, which isn't listed, settled in another electronic state. It was repeated from the ground state's saved density, and its time includes finding that density again. That density is from an SCF without the optical output, with a smearing of 0.05 eV, starting moments of up to 0.80 μB (the ground state's reach 0.58) and the setting algorithm: direct_min, after 3 other starts had missed the state. The listed iterations are the optical run's alone. In a magnet one shift for all transitions is crude, and those within an ion's own shell, which colour many such crystals, are missing.", "HSE06 can hold up moments and open a false gap in a compound of a 4d or 5d metal that is really a metal, as many ruthenates and molybdates are.", "The remaining notes are on the crystal's structure and ground state.", "The magnetic order is undecided, since the lowest states are too close to rank with confidence.", "The gap depends on the order: in r²SCAN and on the same k-points, another state, with opposed spins and no net moment, has a gap that is 0.10 eV wider.", "Without a U, the gap in r²SCAN of a compound with moments on an open d shell can be several times too narrow.", "The ground state leaves out spin–orbit coupling, which is strong on Rh, and can change or remove the moments, and with them the order and any gap."]}, "run_times": {"this_property": ["HSE06 single point with band energies (15 atoms, 50 k-points, bands at 2 k-points, spin-polarised): 81 s on 16 vCPUs (Intel Xeon).", "r²SCAN single point with independent-particle optics (15 atoms, 200 k-points, 119 bands, k·p interpolation between the k-points, spin-polarised): 16 s on 16 vCPUs (AMD EPYC).", "r²SCAN single point with independent-particle optics (15 atoms, 200 k-points, 1 k-point for the optics, 23 empty bands, spin-polarised): 4.7 min on 16 vCPUs (Intel Xeon).", "Together these used 1.7 vCPU-hours."]}}